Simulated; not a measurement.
{"formula": "K2MnTe2", "space_group": "Ibam", "property": "altermagnetism and spin splitting", "method": {"name": "r²SCAN+rVV10", "program": "dft", "known_error": "Its classing of a given order agreed with a second analysis for all 137 antiferromagnets in our tests, so it is as sure as the calculated order and structure."}, "notes": ["The values leave out spin–orbit coupling.", "The remaining notes are on the crystal's structure and ground state.", "Without a U, the gap in r²SCAN+rVV10 of a compound with moments on an open d shell can be several times too narrow.", "With spin–orbit coupling a gap in r²SCAN+rVV10 is usually too narrow, so it needn't be nearer the real one than the gap without.", "r²SCAN+rVV10 can choose the wrong magnetic order, or give one to a crystal that really has none."], "values": {"is_altermagnet": false, "largest_spin_moment_within_a_sphere_μB": 4.28}, "structure": {"cell": {"a": 7.399, "b": 14.101, "c": 6.797}, "sites": [["K", "8j", 0.1757, 0.357, 0], ["Mn", "4a", 0, 0, 0.25], ["Te", "8j", 0.201, 0.1089, 0]], "relaxed_in": "r²SCAN+rVV10", "starting_structure": "a measured one from the Crystallography Open Database"}, "ground_state": {"method": "r²SCAN+rVV10", "program": "dft", "energy_above_hull_meV_per_atom": 0, "magnetic_order": "antiferromagnetic"}, "notes_on_the_results": {"notes": ["In the calculated order, spins are opposed in all of the Mn–Mn pairs at 3.40 Å. The real crystal's pattern can be another.", "It isn't an altermagnet, since an inversion takes one spin's atoms to the other's, which makes the two spins' bands the same at every k-point. None of the orders that were searched is one."]}}